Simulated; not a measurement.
{"formula": "LiNpCu2P2", "space_group": "P-3m1", "property": "optical response and colour of a metal", "method": {"name": "r²SCAN", "program": "dft", "known_error": "In our tests on 21 metals, its reflectance near 633 nm missed the measured one by 4 percentage points in the median, but by 19 to 28 in copper, TiN and AuAl₂, and in an earlier test by 38 in VN."}, "notes": ["The spectrum is that of independent particles, without local fields or spin–orbit coupling. The free electrons' damping isn't calculated, but taken as 0.1 eV. The transitions between bands are smeared by 0.1 eV, and their lifetimes, which would smooth peaks and dips, are left out.", "A reflectance is a flat surface's at normal incidence, and the colour is that of its mirror reflection in daylight. They and ε are means over polarisations. The film is free-standing and has that mean ε, and the sunlight is AM1.5G. The sphere is far smaller than the wavelength, and a value for a range is a mean over photon energy.", "r²SCAN puts the filled d bands of Cu too high, so any transitions from them begin too low, in a true metal by some tenths of an eV. These are the figures of the magnetic order that is given, and can change much with that order. The plasma energy and colour can be far off if the moments are false. Correlation, which makes the electrons of a narrow f band heavier, is left out, so the real plasma energies are probably lower. r²SCAN misplaces the f levels of Np, so the transitions from or to them are unreliable.", "The lowest plasmon is taken as the first energy at which ε₁ rises through zero with an ε₂ under 2, or under 5 if that zero is sharp. The strongest peak of energy loss can lie far higher. Over 8 eV ε₁ often grazes zero, so the plasmon can be many eV wide, and another zero could have counted. Its energy hasn't been tested against measurement.", "The remaining notes are on the crystal's structure and ground state.", "A partly filled 5f shell has several states in r²SCAN, and a calculation can end in one that is up to 0.1 eV per atom above the lowest, with another gap and another ranking of the magnetic orders. In our tests, r²SCAN's volumes for metals with moments on uranium, plutonium or americium ran from 6% too small to 15% too large.", "The ground state's moments on neptunium are the spins alone, without the orbital moments that spin–orbit coupling brings. The real moments on neptunium, and their order, may be quite different, and in many such metals they vanish.", "DFT can miss strong correlation in the 5f bands of neptunium, so the real states at the Fermi level may be quite different.", "r²SCAN can give a metal moments that are too large, or that the real one lacks, and can choose the wrong order."], "structure": {"cell": {"a": 3.986, "c": 6.658}, "sites": [["Li", "1a", 0, 0, 0], ["Np", "1b", 0, 0, 0.5], ["Cu", "2d", "1/3", "2/3", 0.1602], ["P", "2d", "1/3", "2/3", 0.7669]], "relaxed_in": "r²SCAN", "starting_structure": "a calculated one, made by putting other elements into a structure from the Materials Project or the Crystallography Open Database and relaxing it with the learned potential PET-OMat"}, "values": {"unscreened_plasma_energy_of_free_electrons_eV": 2.22, "least_unscreened_plasma_energy_over_polarisations_eV": 1.8, "polarisation_of_plasmon_and_onset": "across c", "lowest_plasmon_eV": 16.79, "interband_onset_eV": null, "reflectance_percent": {"450 nm": 42, "550 nm": 43, "633 nm": 43, "650 nm": 43}, "permittivity_at_633_nm": {"ε1": 10, "ε2": 15}, "interband_ε2": {"0.5 eV": 10, "0.75 eV": 11, "1 eV": 12, "1.25 eV": 13, "1.5 eV": 15, "2 eV": 15, "3 eV": 13, "5 eV": 9.8}, "colour_CIELAB": {"L*": 71, "a*": 0, "b*": 1, "C*": 1}, "sunlight_absorbed_by_an_opaque_piece_percent": 57, "daylight_through_a_10_nm_film_percent": 30, "width_of_hyperbolic_range_eV": 0.0, "absorption_of_a_small_sphere_in_water_um2_per_um3": {"400 to 700 nm": 12, "700 to 1350 nm": 4.2}, "mean_interband_ε2_from_800_to_2500_nm": 12}, "ground_state": {"method": "r²SCAN", "program": "dft", "energy_above_hull_meV_per_atom": 0, "magnetic_order": "ferromagnetic"}, "notes_on_the_results": {"notes": ["The free electrons' plasma energy is 2.22 eV (2.4 across c and 1.8 along c). The plasmon is given for light polarised across c, where the crystal conducts best. That polarisation's ε₁ first rises through zero at 0.48 eV, but with an ε₂ of 17 that is too damped to count as a plasmon. The lowest zero that is sharp, or has little loss, is the plasmon at 16.79 eV.", "Up to 8 eV, the mean ε₂ of the transitions between bands has a local peak of 16 at 1.6 eV. For light polarised across c, the ε₂ of the transitions between bands is already over 1 at 0.3 eV, the lowest energy that is looked at, so no onset is given. A clear window, in which it stays under 1 just above the plasmon, is looked for only where the plasmon lies under 5 eV.", "At 633 nm, depending on the polarisation, it reflects 41% across c and 46% along c, a contrast of 5 points.", "The absorption of a small sphere of it in water has no strong, clear peak between 0.5 and 5 eV, but rises to 43 μm² per μm³ by 5 eV. The sphere's plasmon needs ε₁ near −3.5 and a small ε₂.", "From 0.36 eV to 0.48 eV, ε₁ is negative for one polarisation and positive for another, and that is the widest of several such stretches. But to count as hyperbolic it has to be larger in size than ε₂ in both, and no such range is 0.05 eV wide. Within that stretch it comes nearest at 0.40 eV, where ε is −9.1 + 20i across c and 5.0 + 9.2i along c."]}, "run_times": {"this_property": ["r²SCAN single point with independent-particle optics (6 atoms, 1,176 k-points, 41 empty bands, k·p interpolation between the k-points, spin-polarised): 86 min on 4 vCPUs (Intel Xeon)."]}}